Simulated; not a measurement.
{"property": "core-level binding energies and their shifts (XPS)", "surface": "Ir(111), with a quarter layer of O in fcc hollows (2×2)", "species": "RuO4 (ruthenium tetroxide), adsorbed whole. 3 of its O are each bonded to 1 Ir of the surface. Within the slab 2 Ir–O bonds opened and 2 Ir–O bonds formed.", "structure_from": "r²SCAN+rVV10 in our DFT code relaxed it, after a search with a learned potential. It's the lowest structure found in which the adsorbate stays whole, and its reactions, which may lead lower, weren't searched for. In that functional it lies at -2.50 eV from the clean slab and the free adsorbate.", "series": ["Core levels after adsorption of compounds of Ru on Ir(111), with a quarter layer of O in fcc hollows (2×2), changing the ligands", "Core levels after adsorption of RuO4 on metals with adsorbed O, changing the metal, with its usual cover of O"], "slab": "The slab was cut from the bulk crystal, with 4 atomic layers. The lowest 2 are held at the bulk's places. Here its cell has 64 Ir, 8 O and Ru in all, on 1.02 nm², which makes 0.98 of the added species per nm².", "definition": "A binding energy is the energy that takes one electron out of that atom's core shell, with the other electrons relaxed and the nuclei held, as in the main line of an X-ray photoelectron spectrum (XPS). It counts from the Fermi level. For a shift from a gas, the clean face's work function is added. A shift is this line less the other, so that a positive one is a higher binding energy. Its initial-state part is the change in the depth of the shell's Kohn–Sham level without a hole, and its final-state part is the rest, which is negative where the hole is better screened. Satellites, multiplets and vibrations are left out.", "method": "Plane-wave PAW DFT in VASP 6.6.1, in r²SCAN, RPBE and PBEsol, all on that one structure, with a cutoff of 450 eV, real-space projectors, Gaussian smearing of 0.15 eV, a shifted 3×3 mesh, and the Coulomb kernel cut off across the vacuum. The PAW files are Ir, O and Ru. Each energy is the difference of two self-consistent total energies, with and without the hole (ΔSCF). The hole is spherical and has no spin, and the rest of the core is frozen. The runs have no spin. The electron goes to the Fermi level. Our own classical correction, for a charge and its mirror image with the calculated dipole, takes out the repulsion of the hole's periodic images. Charges are Bader's, from critic2, and count the hole's own. They're only a rough guide to a shift, since a hole makes its atom's basin swell, and the border between two atoms of one element moves easily. So a species' gain of Bader electrons overstates what the hole draws from the slab, most of all where its atom is bonded to the surface. A bond here is a distance within about 0.4 Å of the sum of two covalent radii.", "scale": "The calculation gives only differences, so each functional is made to match one measured line of each element, which no shift depends on: Ru 3d5/2 at 280 eV from the Fermi level in ruthenium (as given by the X-Ray Data Booklet); O 1s at 539.9 eV in H2O gas (as given by Ozaki et al., 2016); Ir 4f7/2 at 60.8 eV from the Fermi level in iridium (as given by the X-Ray Data Booklet).", "known_errors": "Our lab check was on faces of metals, clean and with atoms or small molecules. r²SCAN missed 19 measured shifts of the substrate's own top atoms by 0.07 eV on average, or 20% of their mean size (RPBE by 0.06 eV and PBEsol by 0.06 eV), and by 0.1 at most, and had the right sign in 15 of the 15 of 0.2 eV or more. It missed 34 binding energies by 0.20 eV on average, or 0.05% (RPBE by 0.26 eV and PBEsol by 0.27 eV), and by 0.7 at most. In a change of those from one species or surface to another it missed by 0.29 eV, or 23% of the changes' mean size. That met our own marks. It had no case like this one, with such a species on this sort of substrate, so these values' errors may be larger. A transition metal's own line in a compound is less sure: r²SCAN missed 6 measured shifts of Ti, Cr, Fe and Co between gases by 0.45 eV on average, or 18% (HSE06 by 0.30 eV). The scale of Ru is set in a metallic crystal, and carries over to other materials less well. On such scales r²SCAN's binding energies of gases were off from measurements by -0.1 to +0.1 eV for Sn, -1.2 to -0.3 eV for Ti, -1.1 to -0.3 eV for Cr, +0.3 to +0.4 eV for Fe and +0.2 to +0.9 eV for Co (at most 0.3%), and no other element was tested. A distance between such a line and another element's has that error too, and shifts between like compounds should be surer. On the molecules by which we chose the PAW files, r²SCAN's shifts differed on average from those of all-electron PySCF, whose whole core relaxes, by 0.34 eV for Ru (5%; 3 molecules; 0.07 eV in the final-state part alone) and 0.03 eV for O (2%; 8 molecules; 0.05 eV in the final-state part alone). No all-electron calculation has tested the frozen core of Ir. In tests on Al, Cu or Ru, a line moved by 0.02 eV on average and 0.07 at most with the holes twice as far apart, at the same coverage (6 holes, in PBEsol); by 0.01 eV on average and 0.02 at most with a finer k-mesh (6 holes, in PBEsol); by 0.04 eV on average and 0.14 at most with a cutoff of 600 eV and exact projectors (6 holes, in r²SCAN). At the top of a tall species the holes' distance moved one by 0.11 eV. No thicker slab of a metal was tested. No shift of a surface species from a free molecule was checked against measurements, and such a one also has the error of the face's vacuum level. The lines are for this coverage, and include the field of the species in the other cells. In three PBEsol tests outside metals, a quarter of the coverage moved a line by 0.14 to 0.37 eV, or 14 to 27% of the species' change to the vacuum level. A line also depends on its structure: bonds 0.02 Å shorter moved one molecule's Hf 4f by 0.22 eV.", "substrate": {"about": "Its own lines are of a hole in a supercell of 64 atoms of the bulk crystal, at the slab's calculated lattice. The scales' crystals have lattices of their own, so even a pure metal's line can differ a little from the one that sets its scale.", "binding_energy_eV": {"Ir 4f7/2": {"r²SCAN": 60.81, "RPBE": 60.81, "PBEsol": 60.81}}, "clean_face's_work_function_eV": {"r²SCAN": 5.71, "RPBE": 5.47, "PBEsol": 5.73}, "work_function_with_the_species_in_r²SCAN_eV": 6.11}, "lines": [{"line": "Ru 3d5/2", "atom": "Ru1", "which_is": "Ru in RuO4, bonded to 4 O", "atoms_like_it_with_itself": 1, "bond_lengths_ang": {"O": [1.67, 1.81, 1.83, 1.84]}, "height_over_the_clean_face's_outermost_heavy_atom_ang": 1.5, "binding_energy_eV": {"r²SCAN": 282.45, "RPBE": 282.26, "PBEsol": 282.23}, "shifts": [{"from": "free RuO4's Ru bonded to 4 O", "eV": {"r²SCAN": -7.49, "RPBE": -7.15, "PBEsol": -6.88}, "initial-state_part_in_r²SCAN_eV": -3.03, "final-state_part_in_r²SCAN_eV": -4.46}], "in_r²SCAN": {"bader_charge_without_and_with_the_hole_e": [1.85, 1.37], "species'_gain_of_bader_electrons_with_the_hole": 1.14, "correction_for_the_hole's_images_already_included_eV": 0.0}}, {"line": "O 1s", "atom": "O2", "which_is": "O in RuO4, bonded to Ru, and to Ir of the surface", "atoms_like_it_with_itself": 3, "bond_lengths_ang": {"Ru": [1.84], "surface Ir": [1.96]}, "height_over_the_clean_face's_outermost_heavy_atom_ang": 0.8, "binding_energy_eV": {"r²SCAN": 529.59, "RPBE": 529.75, "PBEsol": 529.97}, "shifts": [{"from": "free RuO4's O bonded to Ru", "eV": {"r²SCAN": -4.01, "RPBE": -3.94, "PBEsol": -3.71}, "initial-state_part_in_r²SCAN_eV": -0.51, "final-state_part_in_r²SCAN_eV": -3.5}], "in_r²SCAN": {"bader_charge_without_and_with_the_hole_e": [-0.75, -0.58], "species'_gain_of_bader_electrons_with_the_hole": 0.87, "range_of_the_like_atoms'_initial-state_shifts_from_this_one_eV": [-0.03, 0.07], "correction_for_the_hole's_images_already_included_eV": 0.0}}, {"line": "O 1s", "atom": "O3", "which_is": "O in RuO4, bonded to Ru", "atoms_like_it_with_itself": 1, "bond_lengths_ang": {"Ru": [1.67]}, "height_over_the_clean_face's_outermost_heavy_atom_ang": 3.2, "binding_energy_eV": {"r²SCAN": 529.21, "RPBE": 529.37, "PBEsol": 529.55}, "shifts": [{"from": "free RuO4's O bonded to Ru", "eV": {"r²SCAN": -4.4, "RPBE": -4.31, "PBEsol": -4.13}, "initial-state_part_in_r²SCAN_eV": -0.77, "final-state_part_in_r²SCAN_eV": -3.63}], "in_r²SCAN": {"bader_charge_without_and_with_the_hole_e": [-0.58, -0.49], "species'_gain_of_bader_electrons_with_the_hole": 0.95, "correction_for_the_hole's_images_already_included_eV": -0.01}}, {"line": "Ir 4f7/2", "atom": "Ir4", "which_is": "surface Ir bonded to 9 Ir, and to O of the species", "atoms_like_it_with_itself": 2, "bond_lengths_ang": {"Ir": "2.70 to 2.77", "species O": [1.96]}, "height_over_the_clean_face's_outermost_heavy_atom_ang": -1.2, "binding_energy_eV": {"r²SCAN": 60.78, "RPBE": 60.78, "PBEsol": 60.78}, "shifts": [{"from": "the substrate's own line", "eV": {"r²SCAN": -0.03, "RPBE": -0.03, "PBEsol": -0.02}, "initial-state_part_in_r²SCAN_eV": -0.08, "final-state_part_in_r²SCAN_eV": 0.05}], "in_r²SCAN": {"bader_charge_without_and_with_the_hole_e": [0.25, 0.07], "range_of_the_like_atoms'_initial-state_shifts_from_this_one_eV": [0.0, 0.11], "correction_for_the_hole's_images_already_included_eV": 0.0}}, {"line": "Ir 4f7/2", "atom": "Ir5", "which_is": "surface Ir bonded to O and 9 Ir, and to O of the species", "atoms_like_it_with_itself": 1, "bond_lengths_ang": {"O": [2.06], "Ir": "2.60 to 2.97", "species O": [2.02]}, "height_over_the_clean_face's_outermost_heavy_atom_ang": -1.1, "binding_energy_eV": {"r²SCAN": 61.05, "RPBE": 61.03, "PBEsol": 61.04}, "shifts": [{"from": "the substrate's own line", "eV": {"r²SCAN": 0.24, "RPBE": 0.23, "PBEsol": 0.23}, "initial-state_part_in_r²SCAN_eV": 0.16, "final-state_part_in_r²SCAN_eV": 0.08}], "in_r²SCAN": {"bader_charge_without_and_with_the_hole_e": [0.44, 0.26], "correction_for_the_hole's_images_already_included_eV": 0.0}}], "agreement_of_the_functionals": {"shifts_whose_sign_they_agree_on": 4, "shifts_whose_sign_they_disagree_on": 0, "other_shifts_within_0.1_eV_of_zero_in_one_or_more": 1, "their_mean_span": "0.24 eV, or 7% of the shifts' mean size"}, "clean_face's_top_atoms'_binding_energies_in_r²SCAN_eV": ["O bonded to 3 Ir, 0.0 Å deep: 530.22", "Ir bonded to O and 9 Ir, 1.2 Å deep: 60.71", "Ir bonded to 9 Ir, 1.3 Å deep: 60.08", "Ir bonded to 12 Ir, 3.4 Å deep: 60.88"], "structure": {"about": "In Å, with z along the outward normal. The atoms with lines are numbered, and the rest of the species and the slab's nearest atoms follow.", "cell_ang": [[10.844, 0.0, 0.0], [-5.422, 9.391, 0.0], [0.0, 0.0, 22.0]], "atoms": ["Ru1 0.00 0.00 0.00", "O2 0.20 -1.66 -0.75", "O3 0.13 -0.08 1.67", "Ir4 0.15 -1.71 -2.71", "Ir5 1.46 0.73 -2.64", "O 1.11 1.26 -0.72", "O -1.52 0.60 -0.76", "Ir -1.26 0.62 -2.75", "O 2.95 -0.25 -1.60", "Ir 0.13 2.96 -2.76", "Ir 2.88 2.99 -2.81", "Ir -1.19 -0.95 -4.93", "Ir 0.16 1.40 -4.93", "Ir 1.51 -0.93 -4.93", "Ir -2.57 -1.73 -2.80", "Ir 0.16 -3.27 -4.96", "Ir -1.19 -4.09 -2.75", "Ir 1.56 -4.07 -2.74", "Ir 2.90 -1.86 -2.75", "Ir 2.85 1.40 -4.96", "Ir 4.31 0.67 -2.74", "Ir 6.90 0.67 -2.83", "O 0.19 -4.86 -1.48", "Ir 8.27 2.95 -2.82", "O 0.08 4.53 -1.49"]}, "run_times": ["the ground state of a slab in VASP, in PBEsol and then RPBE and then r²SCAN (73 atoms): 3,114 s on 16 vCPUs (AMD EPYC).", "a core hole of a slab in VASP, in PBEsol and then RPBE and then r²SCAN, 5 runs (73 atoms): 1,748 to 3,415 s each on 16 vCPUs (AMD EPYC, Intel Xeon)."]}